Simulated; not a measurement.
{"formula": "Rh3Pt3B2", "space_group": "Cmcm", "property": "orbital make-up of the electronic states", "method": {"name": "r²SCAN, with Löwdin's projections of the states", "program": "our DFT code", "known_error": "In our tests on 61 crystals, our DFT code and VASP agreed within 0.05 eV on a centre and 1 point on a share nine times in ten, but another choice of orbitals often changes a share by 10 to 60% of itself, and typically moves a centre by 0.1 eV, or by 0.3 for an early metal's d and 0.7 for a metal's p."}, "notes": ["Our DFT code projects the states on free atoms' orbitals, made orthogonal by Löwdin's method, and our own script averages over energy, so counts and shares are approximate.", "A shell's centre is the mean energy of the middle 80% of its filled states, over all its element's atoms, and its marks are the means around their 10% and 90% points. Its count includes its share of the bonds, so a formally empty shell has one too.", "Energies are from the Fermi level, and states are counted down to −12 eV, or −17 for B 2p. A shell may have gaps between its marks, so its centre is a mean and needn't be a level. Weight in a distant band can pull a mark far out, and the centre too.", "Densities of states are of both spins, and are converged to about 5%, except beside narrow peaks and in dips. Those at the Fermi level are averaged over about 0.1 eV, so beside a steep edge they take in its tail.", "The rest of the states lies in shells that aren't named, such as most elements' outer s, or in no orbital, as between the atoms. Most metals' empty p shells aren't projected on, so their neighbours' counts and shares take in part of that weight.", "These states are calculated without spin–orbit coupling, which would split Pt 5d."], "values": {"filled_shells": {"Rh 4d": {"electrons_per_atom": 8.2, "centre_eV": -2.97, "lower_mark_eV": -5.9, "upper_mark_eV": -0.8}, "Pt 5d": {"electrons_per_atom": 8.8, "centre_eV": -3.76, "lower_mark_eV": -6.4, "upper_mark_eV": -1.1}, "B 2p": {"electrons_per_atom": 2.4, "centre_eV": -5.1, "lower_mark_eV": -7.2, "upper_mark_eV": -1.9}}, "states_at_the_fermi_level_per_eV_per_atom": 0.65, "mean_states_per_eV_per_atom_in_ranges_from_the_fermi_level": {"−1.5 to 0 eV": 0.94, "−0.3 to 0 eV": 0.58, "0 to 0.3 eV": 0.64, "0 to 1.5 eV": 0.45}, "shares_at_the_fermi_level_percent": {"Rh 4d": 52, "Pt 5d": 37, "B 2p": 4, "the rest": 8}, "states_at_the_fermi_level_per_eV_per_atom_of_its_element": {"Rh 4d": 0.9, "Pt 5d": 0.64, "B 2p": 0.095}}, "structure": {"cell": {"a": 3.577, "b": 10.56, "c": 10.918}, "sites": [["Rh", "4c", 0, 0.1585, 0.25], ["Rh", "8f", 0, 0.1545, 0.5025], ["Pt", "4c", 0, 0.8502, 0.25], ["Pt", "8f", 0, 0.491, 0.6255], ["B", "8f", 0, 0.3091, 0.1161]], "relaxed_in": "r²SCAN", "starting_structure": "a calculated one from the Alexandria database"}, "ground_state": {"method": "r²SCAN", "program": "our DFT code", "energy_above_hull_meV_per_atom": 54, "magnetic_order": "none"}, "notes_on_the_results": {"notes": ["Within 1.5 eV of the Fermi level the density of states, per eV and atom and averaged over about 0.1 eV, is highest (1.33) at −1.05 eV. Within 1.5 eV of the Fermi level it is lowest (0.29) at the upper end of that range."]}, "run_times": {"this_property": ["Our DFT code, r²SCAN single point with density of states (16 atoms, 484 k-points, 2,166-point k-mesh for the density of states): 1.8 min on 16 vCPUs (Intel Xeon)."]}}